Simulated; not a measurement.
{"formula": "AgGaSeS", "space_group": "Cc", "property": "Raman spectrum", "method": {"name": "harmonic modes at Γ, from force constants, Born charges and Raman tensors by perturbation theory in r²SCAN, with Placzek's formula for a powder's areas at 532 nm and 300 K, off resonance", "program": "The DFT code, with our own scripts for the modes, their symmetries and their areas", "known_error": "In our tests on 40 insulators, half of 110 measured Raman lines were met within 1.4%, and nine in ten within 7%; the line of largest area was the one that is measured strongest in 8 of 10 crystals (whose spectra we took from memory), and no efficiency was set against a measured one."}, "notes": ["Strongest means of largest area. Widths aren't calculated, and a narrow line may stand taller.", "Only a few kinds of bond are examined in naming a mode's motion, so it may also stretch others.", "Stability away from Γ wasn't calculated.", "The remaining notes are on the crystal's structure and ground state.", "r²SCAN puts Cu's and Ag's filled d levels too high, so such a compound's gap is typically 0.6 to 1.1 eV too narrow, and can close."], "caution": "Some of these results are doubtful; see the notes after them.", "values": {"lines_allowed_by_symmetry": 21, "strongest_line_cm-1": 210, "strongest_line_percent_of_area": 45, "strongest_line_efficiency_1e-9_per_cm_per_sr": 2900, "total_efficiency_1e-9_per_cm_per_sr": 6400, "lines": [{"frequency_cm-1": 29, "symmetry": "A″", "area_percent_of_strongest": null, "kinetic_energy_and_motion": "Ag 73%, Se 16%"}, {"frequency_cm-1": 33, "symmetry": "A′", "area_percent_of_strongest": null, "kinetic_energy_and_motion": "Ag 74%"}, {"frequency_cm-1": 55, "symmetry": "A″", "area_percent_of_strongest": 2, "kinetic_energy_and_motion": "Ag 88%"}, {"frequency_cm-1": 60, "symmetry": "A′", "area_percent_of_strongest": 16, "kinetic_energy_and_motion": "Ag 54%, Ga 29%"}, {"frequency_cm-1": 89, "symmetry": "A″", "area_percent_of_strongest": 2, "kinetic_energy_and_motion": "Ag 44%, Ga 35%, Se 17%"}, {"frequency_cm-1": 89, "symmetry": "A′", "area_percent_of_strongest": 2, "kinetic_energy_and_motion": "Ga 41%, Ag 41%"}, {"frequency_cm-1": 134, "symmetry": "A″", "area_percent_of_strongest": 7, "kinetic_energy_and_motion": "Se 40%, Ga 37%, Ag 22%"}, {"frequency_cm-1": 137, "symmetry": "A′", "area_percent_of_strongest": 11, "kinetic_energy_and_motion": "Ga 37%, Se 34%, Ag 24%"}, {"frequency_cm-1": 146, "symmetry": "A′", "area_percent_of_strongest": 12, "kinetic_energy_and_motion": "Se 70%, Ag 19%"}, {"frequency_cm-1": 154, "symmetry": "A″", "area_percent_of_strongest": 7, "kinetic_energy_and_motion": "Se 78%, Ag 20%"}, {"frequency_cm-1": 178, "symmetry": "A″", "area_percent_of_strongest": 2, "kinetic_energy_and_motion": "Ga 66%, S 16%"}, {"frequency_cm-1": 210, "symmetry": "A′", "area_percent_of_strongest": 100, "kinetic_energy_and_motion": "Se 48%, Ga 29%, S 22%"}, {"frequency_cm-1": 217, "symmetry": "A′", "area_percent_of_strongest": 17, "kinetic_energy_and_motion": "S 70%"}, {"frequency_cm-1": 227, "symmetry": "A″", "area_percent_of_strongest": 3, "kinetic_energy_and_motion": "S 54%, Se 36%"}, {"frequency_cm-1": 231, "symmetry": "A″", "area_percent_of_strongest": 4, "kinetic_energy_and_motion": "S 43%, Se 37%, Ga 18%; stretches Ga–Se"}, {"frequency_cm-1": 242, "symmetry": "A″", "area_percent_of_strongest": 2, "kinetic_energy_and_motion": "Ga 63%, Se 36%; stretches Ga–Se"}, {"frequency_cm-1": 247, "symmetry": "A′", "area_percent_of_strongest": 3, "kinetic_energy_and_motion": "Se 52%, Ga 36%; stretches Ga–Se"}, {"frequency_cm-1": 301, "symmetry": "A′", "area_percent_of_strongest": 27, "kinetic_energy_and_motion": "S 69%, Ga 29%; stretches Ga–S"}, {"frequency_cm-1": 315, "symmetry": "A″", "area_percent_of_strongest": 3, "kinetic_energy_and_motion": "S 73%, Ga 26%; stretches Ga–S"}, {"frequency_cm-1": 344, "symmetry": "A′", "area_percent_of_strongest": "<1", "kinetic_energy_and_motion": "S 80%, Ga 19%; stretches Ga–S"}, {"frequency_cm-1": 346, "symmetry": "A″", "area_percent_of_strongest": 1, "kinetic_energy_and_motion": "S 89%; stretches Ga–S"}], "optical_modes_by_where_symmetry_allows_them": {"Raman and infrared": "10A′ + 11A″"}, "mean_electronic_permittivity": 6.93}, "structure": {"cell": {"a": 8.315, "b": 8.338, "c": 6.71, "beta": 127.41}, "sites": [["Ag", "4a", 0, 0.1449, 0], ["Ga", "4a", 0.0147, 0.3787, 0.5024], ["Se", "4a", 0.1504, 0.1361, 0.746], ["S", "4a", 0.1206, 0.3995, 0.2571]], "relaxed_in": "r²SCAN", "starting_structure": "a calculated one from the Materials Project"}, "ground_state": {"method": "r²SCAN", "program": "dft", "energy_above_hull_meV_per_atom": 3, "magnetic_order": "none"}, "notes_on_the_results": {"notes": ["Its lines under 50 cm⁻¹ aren't counted among the strongest, in the shares or in the efficiencies. They lie close to the laser's own line, and their areas go nearly as the inverse square of an unsure frequency. As calculated, and in percent of the strongest line above 50 cm⁻¹, those areas are 1 at 29 and 2 at 33 cm⁻¹.", "In the vibration at 210 cm⁻¹, with the largest move of an atom taken as 0.1 Å, the first-order changes of length include +0.09 to +0.11 Å for Ga–Se (2.41 Å long), −0.11 to −0.01 Å for Ag–S (2.53 to 2.55 Å long, and changing most at 2.55) and −0.07 to −0.05 Å for Ag–Se (2.66 to 2.70 Å long, and changing most at 2.70).", "With a least direct gap of only 1.20 eV in r²SCAN, the Raman strengths are rough, and in our test a gap of 1.2 eV gave ZnO the wrong strongest line. They grow fast as a gap narrows, so any error in the gap shows in them, and a laser of 2.33 eV that is near the real gap, or above it, gives other strengths, by resonance.", "Polar modes are given at their transverse frequencies, with only the Raman area that is scattered within about 15 cm⁻¹ of those. Their longitudinal and oblique waves scatter at other frequencies, up to 374 cm⁻¹, and are left out of the lines, the total and the shares."]}, "run_times": {"this_property": ["r²SCAN DFPT Γ-point phonons, permittivity and Born charges with their ground state (8 atoms, 120 k-points, 420-point k-mesh for the density and further k-points of its own for the field's response): 7 s on one H100 GPU.", "r²SCAN DFPT Raman tensors and χ⁽²⁾ with their ground state (8 atoms, 4×4×4 k-mesh, 648-point k-mesh for the density and further k-points of its own for the field's response): 14 min on 16 vCPUs (AMD EPYC).", "Together these used 3.7 vCPU-hours and 7 s of an H100."]}}